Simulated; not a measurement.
{"formula": "ZnS", "space_group": "P6_3mc", "property": "relaxed structure and ground state", "method": {"name": "OFR2", "program": "VASP 6.6.1", "in_general": "The crystal is relaxed with density functional theory in VASP, a plane-wave PAW code, using OFR2, a meta-GGA functional that takes the density's Laplacian in place of the orbitals' kinetic energy, with spin. DFT starts from a learned potential's guess (PET-MAD or PET-OMat) where that lies near the starting structure, and from the starting structure too where the guess goes far. A few collinear magnetic orders are tried wherever a moment survives, and the relaxation keeps the starting symmetry unless such an order lowers it. All this is at 0 K, for perfectly ordered crystals, without zero-point energy, spin–orbit coupling, a Hubbard U or long-range dispersion forces. VASP gives the energies, forces and stresses, and our own optimiser moves the atoms and the cell, with the stress corrected for the finite cutoff. In our tests 14 of 17 magnets with up to four atoms gave a result, for 4 to 38 core-hours each, and most larger ones hadn't after three hours on 16 CPUs. Its stress missed its energy's slope by enough to move the volumes of elemental H, Mn and Fe by 4 to 5%, and its forces on Zr were noisy by up to 0.08 eV/Å. Two elements that it doesn't take here converged in it to energies that seem too low by over 0.1 eV per atom, and a compound could do the same.", "caveats": ["In our tests this functional took one or more elements, which it isn't run on, to energies that seem too low by over 0.1 eV per atom. A compound could do the same."]}, "values": {"volume_Å3_per_atom": 19.29, "density_g_per_cm3": 4.19, "formation_energy_eV_per_atom": -0.874, "band_gap_eV": 2.34, "least_direct_gap_eV": 2.34, "magnetic_order": "none"}, "structure": {"cell": {"a": 3.787, "c": 6.214}, "sites": [["Zn", "2b", "1/3", "2/3", 0], ["S", "2b", "1/3", "2/3", 0.374]], "relaxed_in": "OFR2", "starting_structure": "a measured one from the Crystallography Open Database", "before_relaxation": {"space_group": "P6_3mc", "cell": {"a": 3.823, "c": 6.261}, "sites": [["Zn", "2b", "1/3", "2/3", 0], ["S", "2b", "1/3", "2/3", 0.3748]]}}, "measured": ["Measured at an unlisted temperature: a = 3.823 Å and c = 6.261 Å (Kisi and Elcombe, Acta Crystallographica C, 1989; COD 1100044). The relaxed volume is 2.6% smaller. In the measured cell, the relaxed fractional coordinates put every atom within 0.01 Å of its measured place."], "notes_on_the_results": {"notes": ["Relaxed ZnS: space group P6_3mc, 4 atoms in the primitive cell, 19.29 Å³ per atom, 4.19 g/cm³", "Neighbours: Zn has 4 S at 2.32 Å [ZnS₄ tetrahedron]. S has 4 Zn at 2.32 Å. The shortest Zn–Zn distance is 3.79 Å.", "Formation energy: −0.874 eV per atom, from hcp Zn (space group P6_3/mmc) and orthorhombic S₈ (space group Fddd).", "Magnetism: no moments survive from a start with parallel spins.", "Band gap (OFR2): 2.34 eV, direct, at Γ."]}, "run_times": {"this_calculation": ["VASP, OFR2 single point, 2 runs (4 atoms): 39 s (75 k-points, spin-polarised, light settings) and 60 s (320 k-points) on 4 vCPUs (Intel Xeon).", "The learned potential PET-OMat, finite-difference Hessian to precondition DFT's relaxation (4 atoms): 9 s on 4 vCPUs (AMD EPYC).", "VASP, OFR2 relaxation (4 atoms, 75 k-points, 3 steps): 1.7 min on 4 vCPUs (Intel Xeon).", "VASP, OFR2 single point with band energies (4 atoms, 144 k-points, bands at 91 k-points): 2.3 min on 4 vCPUs (Intel Xeon).", "Together these used 23 vCPU-minutes."]}}